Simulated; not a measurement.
{"defect": "interstitial C", "place": "4.4 Å into the amorphous In₃GaZn₂O₈ from interface 2, amorphous In₃GaZn₂O₈ over amorphous Al₂O₃", "stack": "amorphous Al₂O₃ on amorphous In₃GaZn₂O₈", "series": ["interstitial C in a stack of amorphous Al₂O₃ on amorphous In₃GaZn₂O₈, by its depth at interface 2, amorphous In₃GaZn₂O₈ over amorphous Al₂O₃"], "model": "The clean cell has 270 atoms and is 11.0 × 11.0 Å in the plane. It repeats 15 Å of amorphous In₃GaZn₂O₈ and 12 Å of amorphous Al₂O₃, with no vacuum. The periodic stack has 15 Å of amorphous In₃GaZn₂O₈ and 12 Å of amorphous Al₂O₃, with two abrupt interfaces and no hydrogen. Both glasses were melted and quenched together, with walls to keep their cations from mixing, on the learned potential NEP89, and then annealed on the learned potential PET-MAD, while a restraint kept the layers from polarising along the normal. This one was chosen from 8 that r²SCAN relaxed, by their energies, gaps, built-in fields and odd coordinations. It was quenched as InGaZnO₄, and In then replaced half of the Ga, evenly in depth and on the sites with more neighbours. r²SCAN aged it by keeping whichever of 882 local disturbances lowered it, and relaxed its atoms and its period at a fixed area. The glass rearranged on that replacement, with atoms moving by up to 2.1 Å, so a site may have other neighbours than in the InGaZnO₄ stack. It is one model of many possible local structures.", "method": "Plane-wave PAW DFT in our DFT code, with waves that fade out about a cutoff of 510 eV and end at 561, the one k-point (¼, ¼, ¼) and 0.01 eV of Gaussian smearing. The meta-GGA r²SCAN and the screened hybrid HSE06 each relaxed all the atoms, at a fixed lattice. The learned potential PET-MAD, which knows no charge, relaxed 104 starts near this site and proposed 32 forms. Rough neutral single points, and then the relaxed states' orbitals, suggested which charges could be stable with the Fermi level between about -0.2 and 2.5 eV on HSE06's scale below. No charge past ±4 was tried, nor past ±2 in a cell that differs from the clean one only by an O atom or an added H. r²SCAN relaxed the likeliest forms, and some that were built by rule, with the charge +4, +3, +2, +1 or 0. In each charge that it held, it also relaxed any new form among the lowest two that another learned potential found from those forms and 32 or more distortions. That search had two rounds, whose starts and forms are counted together, repeats included. The second had more and other distortions, and handed up to twice as many forms to r²SCAN. In the end, in the model of the images, one Gaussian and its dipole were replaced, unless that gave a lower energy, by three Gaussian charges of either sign, at the defect's centre and 4 Å above and below it, which add up to its own and are fitted to the far atoms' potential. The forms were then ranked again. HSE06 relaxed the lowest of them and further starts, with the charge +4. Each charge's lowest state was then solved again, in every functional, with a free spin and a search for lower electronic states. A charge counts only if it stays at the defect. Its periodic images are removed by this study's own solution of Komsa and Pasquarello's model, with a Gaussian charge and a fitted dipole between layers of calculated permittivity, lined up at the far atoms. As a check, HSE06 relaxed each state again in a cell of twice the area, without that search. A layer's band edges are calculated apart, in the same functional on a k-mesh, and lined up by the potential at its inner atoms. They are the bulk material's, and lack a thin layer's confinement, though a monolayer's are those of the lone sheet. A crystal's have r²SCAN's shift from spin–orbit coupling, which nothing else has, and a glass's lie in the tails of its bands. No energy has vibrations or temperature.", "known_errors": "Against 10 measured levels of dangling bonds at Si and SiC under SiO₂, HSE06 was 0.58 eV off on average (28% of the gap). That failed our check, as it did no better between like cases than predicting no change. On Si its +1/0 levels were on average 0.31 eV too low (28%), and its 0/−1 levels 0.13 eV too high (12%). On SiC those of a C adatom over a second-layer C, which may not be the measured centre, were 2.01 eV too high (62%). Against 46 measured levels of main-group defects in bulk crystals, placed in the middle of such stacks' channels, HSE06 gave a value for 43, and was 0.13 eV off on average (7% of the gap). That missed our marks, but beat predicting no change between like cases. Against 24 measured levels of transition metals placed likewise, HSE06 was 0.18 eV off on average (13% of the gap). That passed our check. Against 9 measured levels in insulators, which are less surely assigned, HSE06 gave a value for 7, and was 0.54 eV off on average (8% of the insulator's calculated gap), mostly too low. That missed our marks, but beat predicting no change between like cases. Against 36 measured valence offsets at insulators, HSE06 was 0.73 eV off on average (36% of their size), mostly too low. That missed our marks, but beat predicting no change between like cases. HSE06's isotropic hyperfine couplings were a median of 22% from 9 measured ones. That missed our marks, but beat predicting no change between like cases. A 4×4 k-mesh moved r²SCAN's formation energies of seven defects by up to 0.03 eV (about 1%) in a stack on Si that is 12 Å wide, and a Si vacancy's by 0.18 eV (about 5%) in one of 11 Å. The search for forms had one round unless the method says two, and it can miss a lower one, above all in a glass. After one round, a harder search put some charge over 0.1 eV lower in r²SCAN in 18 of 70 random defects, by 0.55 eV on average (19% of those formation energies) and up to 1.3. After two, a third round did so in 8 of 50 others, by 0.47 eV on average (23% of those formation energies) and up to 1.0. A state with fewer than two unpaired electrons had our DFT code's light search for lower electronic states, and its standard one lowered none of 180 such states. In 139 defects, VASP's r²SCAN levels on the same structures differed by 0.02 eV on average (0.8% of the first layer's HSE06 gap).", "notes": ["Other charges were tried only in r²SCAN, which gave none that HSE06 took up. This cell can't show a shallow level.", "In the cell of twice the area, the stack rearranged far from the defect in charge +4, so that gives no check."], "conventions": "Edges, levels and orbitals count from each functional's own valence edge of amorphous In₃GaZn₂O₈, where that layer comes nearest to the defect. A formation energy has the Fermi level there, and exchanges atoms with graphite. A solid element has its r²SCAN structure, a dense k-mesh, and no spin unless it's Cr, Mn, Fe, Co or Ni. Atoms keep their numbers in the clean stack. The near atoms' places count from the defect's centre, with z across the layers. Each is at its periodic image nearest that, so a bond may cross the cell's edge. An IAO charge is an atom's charge in our DFT code's intrinsic atomic orbitals.", "band_edges_eV": {"HSE06": {"amorphous In₃GaZn₂O₈": {"valence": 0.0, "conduction": 2.26}, "amorphous Al₂O₃": {"valence": -0.48, "conduction": 4.96}}, "HISS": {"amorphous In₃GaZn₂O₈": {"valence": 0.0, "conduction": 3.19}, "amorphous Al₂O₃": {"valence": -0.58, "conduction": 5.93}}, "TASK": {"amorphous In₃GaZn₂O₈": {"valence": 0.0, "conduction": 2.07}, "amorphous Al₂O₃": {"valence": -0.61, "conduction": 5.51}}, "r²SCAN": {"amorphous In₃GaZn₂O₈": {"valence": 0.0, "conduction": 1.18}, "amorphous Al₂O₃": {"valence": -0.5, "conduction": 3.88}}}, "lowest held charges as the Fermi level rises through the gap of amorphous In₃GaZn₂O₈": {"HSE06": ["+4"], "HISS": ["+4"], "TASK": ["+4"], "r²SCAN": ["+4"]}, "charge_states": [{"charge": "+4", "formation_energy_eV": {"HSE06": -8.29, "HISS": -10.54, "r²SCAN": -4.27}, "in_HSE06": {"net_spin_moment_mu_B": 0, "atoms": [{"atom": "C271", "bonds_angstrom": {"O243": 1.271, "O121": 1.276, "O238": 1.284}, "bond_angles_degrees": [118.6, 120.7, 120.7], "iao_charge": 0.72}, {"atom": "Ga5", "bonds_angstrom": {"O257": 1.87, "O89": 1.911, "O135": 1.957, "O73": 2.009, "O118": 2.109}, "iao_charge": 1.13, "iao_charge_in_the_clean_stack": 1.07}, {"atom": "O96", "bonds_angstrom": {"Al143": 1.857, "In19": 2.015, "In9": 2.204}, "bond_angles_degrees": [89.4, 121.4, 122.5], "iao_charge": -0.86, "iao_charge_in_the_clean_stack": -0.83}, {"atom": "O121", "bonds_angstrom": {"C271": 1.276, "Zn48": 2.121, "In34": 2.35}, "bond_angles_degrees": [94.0, 106.5, 113.3], "iao_charge": -0.63, "iao_charge_in_the_clean_stack": -0.97}, {"atom": "In6", "bonds_angstrom": {"O85": 2.08, "O266": 2.08, "O103": 2.091, "O258": 2.109}, "bond_angles_degrees": [86.1, 89.0, 110.6, 117.9, 122.4, 133.3], "iao_charge": 1.22, "iao_charge_in_the_clean_stack": 1.19}, {"atom": "O224", "bonds_angstrom": {"Zn50": 1.87, "Zn56": 1.991, "In36": 2.181}, "bond_angles_degrees": [89.9, 127.9, 128.6], "iao_charge": -1.15, "iao_charge_in_the_clean_stack": -1.1}, {"atom": "In17", "bonds_angstrom": {"O75": 2.033, "O95": 2.048, "O131": 2.091, "O64": 2.093, "O243": 2.203}, "iao_charge": 1.16, "iao_charge_in_the_clean_stack": 1.14}, {"atom": "O238", "bonds_angstrom": {"C271": 1.284, "Zn58": 2.014, "In19": 2.278}, "bond_angles_degrees": [100.5, 117.3, 130.1], "iao_charge": -0.62, "iao_charge_in_the_clean_stack": -0.98}], "new_bonds_angstrom": {"Ga5–O73": 2.01, "Ga5–O118": 2.11, "Ga16–O198": 2.3, "In23–O127": 2.19, "In26–O214": 2.3, "In33–O242": 2.14, "In34–O110": 2.39, "Zn48–O67": 2.1, "O121–C271": 1.28, "O238–C271": 1.28, "O243–C271": 1.27}, "broken_bonds_angstrom": {"Ga5–O96": 2.59, "Ga5–O121": 4.15, "In6–O224": 3.0, "In17–O238": 2.94, "In26–O198": 3.42, "In33–O67": 3.55, "In33–O243": 3.28, "In34–O243": 3.04}, "largest_move_of_a_host_atom_angstrom": {"within 5 Å": 1.34, "beyond": 0.73}, "included_correction_for_periodic_images_eV": 1.19, "near_atoms_angstrom": {"C271": [0.0, 0.0, 0.0], "O243": [0.47, -0.28, 1.15], "O121": [0.38, 1.05, -0.62], "O238": [-0.89, -0.75, -0.54], "Zn58": [-2.12, 0.64, -1.31], "Zn48": [2.45, 1.07, -1.05], "In17": [0.23, -2.42, 1.6], "O195": [-1.03, 1.91, 1.97], "In34": [0.53, 2.76, 0.99], "O131": [0.94, -2.83, -0.32], "Zn50": [-0.33, 0.52, 3.06], "In19": [-0.66, -2.7, -1.7], "O227": [-3.29, 0.37, 0.25], "O247": [3.47, -0.45, 0.06], "O67": [2.52, 2.4, 0.57], "Zn45": [2.75, -2.12, -0.66], "O95": [-1.77, -2.41, 2.07], "O96": [-0.18, -1.61, -3.33], "O75": [2.03, -2.11, 2.49], "O257": [-2.57, 0.5, -3.21], "O258": [-2.05, -0.19, 3.74], "In9": [1.92, -1.13, -3.81], "O224": [0.86, -0.1, 4.36], "O135": [-0.69, 2.29, -3.76], "Ga5": [-1.15, 0.51, -4.44], "O64": [0.12, -4.51, 1.65], "O89": [0.41, -0.27, -5.21], "In36": [1.66, -2.11, 4.6], "Al143": [-0.41, -2.26, -5.06], "Zn56": [2.63, 0.66, 4.88], "O118": [-2.12, -1.17, -5.27], "In6": [-1.75, 0.42, 5.73], "O73": [-1.23, 1.49, -6.19], "O85": [-1.6, -1.58, 6.28], "O266": [-0.28, 1.55, 6.67], "O103": [-3.13, 1.62, 6.76]}}, "higher_forms_without_the_electronic_search": {"HSE06": [{"eV_higher": 0.14, "net_spin_moment_mu_B": 0, "new_bonds_angstrom": {"Ga5–O73": 2.03, "Ga5–O118": 2.11, "Ga16–O198": 2.28, "In23–O127": 2.19, "In26–O214": 2.31, "In33–O242": 2.14, "In34–O110": 2.42, "Zn48–O67": 2.15, "O121–C271": 1.28, "Al170–O222": 2.24, "O238–C271": 1.28, "O243–C271": 1.27}, "broken_bonds_angstrom": {"Ga5–O96": 2.58, "Ga5–O121": 4.15, "In6–O224": 2.96, "In17–O238": 2.94, "In26–O198": 3.43, "In33–O67": 3.52, "In33–O243": 3.27, "In34–O243": 3.01, "O97–Al187": 2.6, "Al165–O222": 2.73}}], "r²SCAN": [{"eV_higher": 0.05, "net_spin_moment_mu_B": 0, "new_bonds_angstrom": {"Ga5–O73": 2.07, "Ga5–O118": 2.1, "Ga16–O198": 2.24, "In23–O127": 2.2, "In26–O214": 2.32, "In33–O242": 2.15, "In34–O110": 2.41, "Zn48–O67": 2.14, "O121–C271": 1.28, "Al170–O222": 2.15, "O238–C271": 1.29, "O243–C271": 1.28}, "broken_bonds_angstrom": {"Ga5–O96": 2.49, "Ga5–O121": 4.08, "In6–O224": 2.97, "In17–O238": 2.91, "In26–O198": 3.41, "In33–O67": 3.48, "In33–O243": 3.23, "In34–O243": 2.98, "O97–Al187": 2.64, "Al165–O222": 2.79}}, {"eV_higher": 0.22, "net_spin_moment_mu_B": 0, "new_bonds_angstrom": {"Ga5–O73": 2.17, "Ga5–O118": 2.03, "In17–O245": 2.28, "In23–O127": 2.14, "In27–O120": 2.35, "In33–O224": 2.24, "In38–O138": 2.33, "Zn43–O104": 2.14, "O121–C271": 1.3, "Al170–O222": 2.09, "O238–C271": 1.28, "O243–C271": 1.27}, "broken_bonds_angstrom": {"Ga5–O121": 3.94, "In6–O224": 3.86, "In17–O238": 3.11, "Ga20–O67": 2.79, "In26–O76": 3.22, "In28–O94": 3.26, "In33–O127": 3.08, "In33–O243": 2.56, "In34–O243": 2.88, "Zn43–O245": 2.7, "Zn50–O243": 2.51, "O97–Al187": 2.73, "Al159–O249": 2.43, "Al165–O222": 2.93}}, {"eV_higher": 0.29, "net_spin_moment_mu_B": 0, "new_bonds_angstrom": {"Ga5–O73": 2.15, "Ga5–O118": 2.13, "Ga16–O198": 2.21, "In17–O245": 2.3, "In23–O127": 2.21, "In26–O214": 2.34, "In33–O242": 2.18, "In37–O68": 2.47, "In38–O138": 2.39, "Zn43–O104": 2.14, "O121–C271": 1.4, "O131–C271": 1.42, "Al170–O222": 2.11, "O238–C271": 1.4, "O243–C271": 1.38}, "broken_bonds_angstrom": {"Ga5–O121": 3.76, "In17–O238": 3.03, "In22–O131": 3.55, "In26–O198": 3.26, "In33–O67": 3.55, "In33–O243": 3.47, "In34–O243": 2.62, "Zn43–O245": 2.62, "O97–Al187": 2.62, "Al165–O222": 2.79}}]}}], "agreement_of_the_functionals": {"formation_energies_of_one_sign": "1 of 1"}, "run_times": ["r²SCAN relaxation in our DFT code (270 atoms): 64 s on 16 vCPUs (AMD EPYC).", "search of the defect's forms with the learned potential PET-MAD, 2 runs (271 atoms): 595 to 683 s each on 16 vCPUs (Intel Xeon).", "r²SCAN single point with a search for lower states in our DFT code (270 atoms): 129 s on 16 vCPUs (AMD EPYC).", "r²SCAN rough single points on the proposed forms in our DFT code, 8 runs (271 atoms): 139 to 321 s each on 16 vCPUs (AMD EPYC 9755, Intel Xeon 6975P-C, Intel Xeon Platinum 8259CL, Intel Xeon Platinum 8488C).", "r²SCAN relaxation in our DFT code, 21 runs (270 to 271 atoms): 13 to 40 s each on one H100.", "relaxations with a learned potential, and not DFT, 2 runs (271 atoms): 13 to 22 s each on one shared H100.", "r²SCAN single point with a search for lower states in our DFT code, 4 runs (271 atoms): 13 to 21 s each on one H100.", "HSE06 relaxation in our DFT code, 2 runs (270 to 540 atoms): 25 to 32 s each on one H200.", "HSE06 single point with a search for lower states in our DFT code (270 atoms): 598 s on 32 vCPUs (AMD EPYC).", "HSE06 relaxation in our DFT code, 3 runs (271 to 541 atoms): 19 to 62 s each on one H100.", "HSE06 single point with a search for lower states in our DFT code, 2 runs (271 atoms): 38 s each on one H100.", "HISS single point with a search for lower states in our DFT code (271 atoms): 53 s on one H100.", "HISS single point with a search for lower states in our DFT code (270 atoms): 909 s on 32 vCPUs (Intel Xeon).", "TASK single point with a search for lower states in our DFT code (271 atoms): 14 s on one H100.", "TASK single point with a search for lower states in our DFT code (270 atoms): 136 s on 16 vCPUs (AMD EPYC)."]}